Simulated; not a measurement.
{"formula": "AgInTe2", "space_group": "I-42d", "property": "point defect", "of": {"defect": "Ni on In's site"}, "method": {"name": "DD-RSH-CAM supercell at one k-point, with the atoms held where r²SCAN+rVV10 left them after a search in PBEsol, and corrected for its size", "program": "VASP 6.6.1, with our DFT code for the band gap and the permittivities, and pydefect 0.10.1 for the correction", "known_error": "Only four levels of V to Ni in semiconductors were checked, which were 0.5 eV from measured ones on average and up to 1.2."}, "notes": ["Charges from +3 to −3 were calculated, in a supercell of 48 atoms whose images lie 12.1 Å apart. There, at one mean-value k-point, away from Γ, VASP relaxed 31 defect structures with PBEsol, and then, with r²SCAN+rVV10, the best at each charge that the defect held. A relaxation stops, often at its first step in the second functional, once it is predicted to gain under 4 meV more in the first or 8 meV in the second, and that gain is counted. One that runs out of steps may have up to 50 meV left. The size correction (after Kumagai and Oba) uses a static permittivity of 11.9 to 12.6 by axis.", "Where Ni has a partly filled d or f shell, its levels are less sure, since its structures and spins are r²SCAN's, and a hybrid too can misplace such a shell.", "Only the nearest neighbours are listed, so longer bonds may be left out.", "The remaining notes are on the crystal's structure and ground state.", "r²SCAN+rVV10 puts Cu's and Ag's filled d levels too high, so such a compound's gap is typically 0.6 to 1.1 eV too narrow, and can close.", "With spin–orbit coupling a gap in r²SCAN+rVV10 is usually too narrow, so it needn't be nearer the real one than the gap without."], "caution": "Some of these results are doubtful; see the notes after them.", "structure": {"cell": {"a": 6.476, "c": 12.758}, "sites": [["Ag", "4a", 0, 0, 0], ["In", "4b", 0, 0, 0.5], ["Te", "8d", 0.2457, 0.25, 0.125]], "relaxed_in": "r²SCAN+rVV10", "starting_structure": "a measured one from the Crystallography Open Database"}, "values": {"host_band_gap_eV": 1.26, "stable_charges": [0, -1], "further_charges_may_be_stable": true, "transition_levels": [{"charges": "0/-1", "above_valence_band_eV": null, "below_conduction_band_eV": null}]}, "ground_state": {"method": "r²SCAN+rVV10", "program": "our DFT code", "energy_above_hull_meV_per_atom": 0, "magnetic_order": "none"}, "notes_on_the_results": {"notes": ["VASP then ran DD-RSH-CAM on five of the defect's structures and on the perfect cell, with the atoms held. Those are the states that were stable in r²SCAN or might become so, and the hybrid hasn't tested any other charge. The valence-band top is the perfect cell's highest level, moved by r²SCAN's step from its k-point to the true top, and the gap of 1.3 eV is DD-RSH-CAM's by our DFT code. These values leave out spin–orbit coupling, which narrows the ground state's gap by 0.19 eV. DD-RSH-CAM's share of exact exchange falls from 100% at short range to 10% at long range, which is the inverse of the crystal's electronic permittivity, and is half way between at 0.4 Å.", "As the Fermi level rises through the gap, the defect's charge goes from 0 to −1. (0/−1) isn't settled: at a charge of 0, a further hole may well be held like the one before it, but this method can't show by how much. It isn't known whether the defect can turn positive.", "Counting from the valence-band top, the study from r²SCAN+rVV10's energies, in HSE06's gap of 1.0 eV, has (0/−1) at 0.38 eV. That puts (0/−1) 0.61 eV below HSE06's conduction-band bottom.", "At a charge of −1, with two unpaired electrons and 95% of the atoms' spin on one Ni, it has 4 Te at 2.54 Å, where In had 4 Te at 2.81 Å.", "In DD-RSH-CAM some of the charge is in a band at a charge of +2, +1 and 0, so those are left out.", "At a charge of −1, DD-RSH-CAM leaves a force of 1.1 eV/Å, net of any in the perfect cell, on an atom, so that state might gain up to some tenths of an eV by relaxing.", "These further numbers aren't settled. A state at a charge of 0 isn't counted, since some of the charge is in a band. If it is counted, then by DD-RSH-CAM's own states, at +2, +1, 0, −1 and −2, (0/−1) lies 0.06 eV above the valence-band top. The energy of so spread a hole depends on the cell. At its one k-point, the perfect crystal's highest filled level lies 0.20 eV below the valence-band top, and the hole gains up to 0.16 eV by exchange with itself."]}, "run_times": {"this_property": ["Our DFT code, r²SCAN DFPT permittivity and Born charges with their ground state (8 atoms, 147 k-points, 147-point k-mesh for the density and further k-points of its own for the field's response): 97 s on 4 vCPUs (AMD EPYC 9R45).", "Our DFT code, RPA@r²SCAN dielectric matrix at one q-point with its ground state (8 atoms, 4 k-points, 1,116 empty bands, 150 eV screening cutoff): 30 s on 16 vCPUs (AMD EPYC).", "Our DFT code, DD-RSH-CAM single point (8 atoms, 75 k-points): 57 s on 16 vCPUs (AMD EPYC).", "Our DFT code, r²SCAN single point, 2 runs (8 atoms): 7 s (32 k-points) and 9 s (147 k-points) on 4 vCPUs (Intel Xeon 6975P-C).", "Our DFT code, r²SCAN single point with band energies, 3 runs (8 atoms): from 8 s (5×5×5 k-mesh, bands at 3 k-points) to 17 s (5×5×5 k-mesh, bands at 61 k-points) on 4 vCPUs, summing to 37 s.", "Our DFT code, HSE06 single point, 2 runs (8 atoms, 75 k-points): 43 to 45 s each on 16 vCPUs (AMD EPYC).", "Our DFT code, r²SCAN DFPT Γ-point phonons, permittivity and Born charges with their ground state (8 atoms, 147 k-points, 147-point k-mesh for the density and further k-points of its own for the field's response): 68 s on 16 vCPUs (AMD EPYC).", "pydefect, finite-size charge corrections, 37 runs: 2 to 4 s each on 4 vCPUs, summing to 87 s.", "Its runs, timed or not, include those on the perfect crystal, and the semilocal search for the defect's structures."]}}